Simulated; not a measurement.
{"property": "adsorption energy", "adsorbate": "TaCl5", "adsorbate_name": "tantalum pentachloride", "adsorbate_formula": "Cl5Ta", "surface": "bare monoclinic ZrO₂(-111)", "series": ["Adsorption of compounds of Ta on bare monoclinic ZrO₂(-111), changing the ligands", "Adsorption of the compounds MCl5 on bare monoclinic ZrO₂(-111), changing the central atom M", "Adsorption of TaCl5 on bare oxides, changing the oxide", "Adsorption of TaCl5 on monoclinic ZrO₂(-111), changing how the surface is ended"], "definition": "The energy of the slab with one adsorbate, less those of the relaxed clean slab and the free adsorbate, so that a negative one means binding. It has no zero-point, thermal or spin–orbit term.", "method": "Plane-wave PAW DFT, with a dipole correction and Gaussian smearing of 0.01 eV, extrapolated to none. r²SCAN+rVV10 relaxed the slabs at a cutoff of 570 eV with the Γ point. rev-vdW-DF2, RPBE-D3, HSE06-D3 and ωB97M-V are self-consistent single points on those structures, at 510 eV (570 for ωB97M-V). D3 is the dftd3 library's, with zero damping for RPBE and Becke–Johnson damping for HSE06. The free adsorbate is in a box, at Γ. The DFT code's cutoffs are the middle of a smooth edge, and its single points have its search for lower electronic states. The slab's runs have no spin, and that with the adsorbate was tested for a magnetic state.", "slab": "The slab was cut from the bulk crystal, with 3 trilayers, of which the lowest is held. Its back is bare and relaxed. Its cell has 72 O and 36 Zr, and one adsorbate on one side, which is 0.75 per nm².", "search": "The learned potential PET-MAD with D3 and another learned potential proposed poses from 208 starts and 48 further moves. DFT took a few steps in 10 trials, and went on to relax 4. The search was for the whole molecule, and didn't look for its reactions, whose products may lie much lower. Starts were put in contact, so a barrier may lie between the gas and a structure here.", "known_errors": "Against 25 measured energies of small molecules on bare MgO, TiO₂ and ZnO, r²SCAN+rVV10 passed our check. It missed them by 0.12 eV on average (20% of their mean), always binding too strongly, and changes between like cases by 0.08 eV (23%). The other methods' errors in the energies were 9% in rev-vdW-DF2, 17% in RPBE-D3, 24% in HSE06-D3 and 19% in ωB97M-V. None of those adsorbates had Cl or Ta, so this case counts as unchecked. In 76 adsorptions of molecules on silicon and, less often, its oxide and nitride, mostly weak ones, the mean differences from our values corrected to CCSD(T) were 8% (0.05 eV) for r²SCAN+rVV10, 10% for rev-vdW-DF2, 12% for ωB97M-V, 15% for RPBE-D3 and 17% for HSE06-D3. In 70 random cases, two searches that were at least as thorough as this one differed by over 0.05 eV in five (by up to 1.2 eV, or about 50%), and in a sixth only one of them found a minimum with the molecule whole. So a lower structure is missed in a few per cent or more. In 25 cases, 1.3 to 2 times the area moved the energy by 0.02 eV on average (1%), and 0.19 at most. In 27 cases on nine crystalline faces, a slab half as thick again moved it by 0.01 eV on average (1%) and 0.08 at most, but on rutile TiO₂(110) the thickness moved it by up to 0.3 eV (12%).", "adsorption_energy_eV": {"r²SCAN+rVV10": -3.43, "rev-vdW-DF2": -2.93, "RPBE-D3": -2.68, "HSE06-D3": -3.78, "ωB97M-V": -3.69}, "agreement": "The 5 functionals agree on the sign. They span 1.10 eV, or 32% of r²SCAN+rVV10's value.", "log10_of_the_desorption_rate_per_s": {"about": "Only an estimate, which takes the binding energy for the barrier. Its prefactor of 1e16 per second is assumed, and could be off by two or three powers of ten. Each 0.1 eV of error in the energy is about another, and r²SCAN+rVV10 mostly binds too strongly, so the true rate is probably higher, and may lie outside the range. A reaction may come first.", "150 °C": {"r²SCAN+rVV10": -25, "range_over_the_functionals": [-29, -16]}, "300 °C": {"r²SCAN+rVV10": -14, "range_over_the_functionals": [-17, -8]}}, "in_r²SCAN+rVV10": {"geometry": {"about": "A bond here is a distance within 0.4 Å of the sum of two covalent radii, or 0.3 Å with H.", "binding": "Its Ta is bonded to 1 O of the surface; 2 of its Cl are each bonded to 1 Zr of the surface.", "bonds_to_the_surface": {"adsorbate Ta (which had bonds to 5 Cl) to surface O (which had bonds to 2 Zr)": {"ang": [1.88], "bond_index_ICOBI": [1.06]}, "adsorbate Cl (which had bonds to 1 Ta) to surface Zr (which had bonds to 6 O)": {"ang": [2.72, 2.77], "bond_index_ICOBI": [0.34, 0.34]}}, "height_of_its_lowest_Cl_over_the_outermost_O_ang": 1.38, "its_most_changed_bonds_free_and_adsorbed_ang": {"Ta–Cl": [[2.267, 2.477], [2.319, 2.464], [2.319, 2.428], [2.267, 2.323]]}, "largest_move_in_the_slab_but_for_H_ang": {"O": 0.29}, "shortest_distance_to_its_periodic_images_ang": 7.76}, "parts_of_the_energy_eV": {"straining_the_slab": 1.56, "straining_the_adsorbate": 1.61, "joining_the_two_in_those_shapes": -6.6}, "rVV10's_term_within_the_whole_eV": -0.66, "bader_charges_e": {"net_on_the_adsorbate's_atoms": -0.27, "at_its_closest_bonds_before_and_after": {"adsorbate Ta (which had bonds to 5 Cl)": [2.56, 2.71], "surface O (which had bonds to 2 Zr)": [-1.21, -1.23], "adsorbate Cl (which had bonds to 1 Ta)": [-0.5, -0.64], "surface Zr (which had bonds to 6 O)": [2.65, 2.67]}}, "dipole_of_the_free_adsorbate_debye": 0.01, "shift_of_the_vacuum_level_on_adsorption_eV": 0.81, "vibrations": {"about": "Harmonic and unscaled. The slab is fixed but for atoms bonded to the adsorbate (unless 6.5 or more times as heavy as their partner), so some modes are partly the slab's. The zero-point change is with all of it fixed. The adsorbed list has only modes with over 12% of their kinetic energy on the adsorbate, so it may lack the Ta–O stretching against the surface, in which mostly the slab's lighter atom moves. Modes against the surface are rough, and those under 100 cm⁻¹ aren't listed.", "free_per_cm": [406, 405, 405, 365, 332, 188, 187, 167, 141, 141], "adsorbed_per_cm": [376, 351, 295, 286, 254, 238, 235, 218, 197, 189, 182, 159, 136, 124, 109, 101], "change_of_zero_point_energy_on_adsorption_eV": 0.02}, "other_relaxed_structures": [{"binding": "Its Ta is bonded to 1 O of the surface; 2 of its Cl are each bonded to 1 Zr of the surface.", "closest_bonds": ["adsorbate Ta (which had bonds to 5 Cl) to surface O (which had bonds to 2 Zr), 1.88 Å", "adsorbate Cl (which had bonds to 1 Ta) to surface Zr (which had bonds to 6 O), 2.65 Å"], "energy_from_the_same_zero_eV": -3.32}, {"binding": "It is split into Cl4Ta (bonded to the surface's O and Zr) and Cl (bonded to the surface's Zr). Within the adsorbate 1 Ta–Cl bond opened. Within the slab 1 Zr–O bond opened.", "energy_from_the_same_zero_eV": -3.26}], "structure": {"about": "In Å, from the slab's nearest atom, with z along the outward normal.", "cell_ang": [[11.97, 0.0, 0.0], [-4.981, 11.115, 0.0], [0.0, 0.0, 30.0]], "adsorbate": ["Ta 0.01 -0.59 1.78", "Cl -0.40 -0.85 4.05", "Cl -1.68 -2.36 1.47", "Cl 1.83 0.77 2.25", "Cl 1.47 -2.47 1.33", "Cl -1.79 1.09 1.80"], "nearest_atoms_of_the_slab": ["O 0.00 0.00 0.00", "Zr -2.20 -2.78 -1.17", "Zr -1.68 1.20 -0.97", "O -2.78 -0.67 -0.72", "O 2.94 -0.62 -0.62", "O 2.92 -4.48 -0.68", "O -2.73 3.08 -0.57", "Zr 0.97 -4.03 -1.47", "O -0.18 -2.20 -1.49", "O -3.40 -4.38 -0.55", "O -0.93 -4.55 -0.98", "Zr 4.10 -2.56 -0.94", "Zr 1.16 -0.65 -1.70", "O -0.25 2.77 -0.92", "O 2.23 -2.46 -2.24"]}}, "orbital_levels_from_the_vacuum_eV": {"about": "A thin slab's edges differ from a thick crystal's, and may be those of either face. An empty level within 1.2 eV of the vacuum is left out.", "r²SCAN+rVV10": {"clean_slab_over_the_whole_zone": {"highest_filled": -6.85, "lowest_empty": -2.74}, "free_adsorbate": {"highest_filled": -8.12, "lowest_empty": -4.33}, "with_the_adsorbate_on_the_mesh": {"highest_filled": -7.7, "lowest_empty": -4.72, "shares_of_those_on_the_adsorbate": [0.0, 0.96]}}, "HSE06": {"clean_slab_over_the_whole_zone": {"highest_filled": -7.54, "lowest_empty": -2.34}, "free_adsorbate": {"highest_filled": -8.75, "lowest_empty": -4.07}, "with_the_adsorbate_on_the_mesh": {"highest_filled": -8.4, "lowest_empty": -4.41, "shares_of_those_on_the_adsorbate": [0.0, 0.96]}}}, "runs_below": "They are those on the slab with its adsorbate, and any that ran out of memory. The references' had like inputs, and are left out with their warnings. The first steps were stopped after six on purpose, which the DFT code can call a failure.", "run_times": ["relaxations with a learned potential, and not DFT (114 atoms): 38 s on one shared H100.", "search for poses with the learned potential PET-MAD-S 1.6.0 and D3 (114 atoms): 979 s on 16 vCPUs (Intel Xeon).", "r²SCAN+rVV10 first steps from several poses in the DFT code, 3 runs (114 atoms): 209 to 469 s each on 8 vCPUs (AMD EPYC).", "r²SCAN+rVV10 relaxation, 4 runs (114 atoms): 99 to 248 s each on 8 vCPUs (AMD EPYC).", "r²SCAN+rVV10 forces at displaced structures, for vibrations, in the DFT code (114 atoms): 3,168 s on 8 vCPUs (AMD EPYC).", "r²SCAN+rVV10 single point, 3 runs (114 atoms): 287 to 674 s each on 8 vCPUs (AMD EPYC, Intel Xeon).", "rev-vdW-DF2 and RPBE single points (114 atoms): 57 s on 8 vCPUs (AMD EPYC).", "HSE06 single point (114 atoms): 21 s on one H200.", "ωB97M-V single point (114 atoms): 35 s on one H200."]}